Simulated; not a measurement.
{"formula": "Nb2PdCu", "space_group": "P4/mmm", "property": "plasma frequency and Fermi velocity", "method": {"name": "r²SCAN", "program": "The DFT code and BoltzTraP2 26.3.1", "known_error": "In our tests on 28 metals, its plasma frequencies missed the measured ones by 13% in the median and were mostly too high, most of all in the magnets Fe and FeSn, at 1.7 and 2.6 times the measured."}, "notes": ["BoltzTraP2 interpolated the bands from 294 irreducible k-points. The sums over the Fermi surface are at 300 K, without spin–orbit coupling. The plasma frequency is Drude's, unscreened. All electrons are taken to have one mean free path λ, which isn't calculated. Correlations that make electrons heavier are left out."], "structure": {"cell": {"a": 3.892, "c": 4.084}, "sites": [["Nb", "2e", 0, 0.5, 0.5], ["Pd", "1a", 0, 0, 0], ["Cu", "1c", 0.5, 0.5, 0]], "relaxed_in": "r²SCAN", "starting_structure": "a calculated one from the Alexandria database"}, "values": {"plasma_frequency_eV": 6.36, "rms_fermi_velocity_1e5_m_per_s": 6.18, "resistivity_times_mean_free_path_1e-16_ohm_m2": 7.95, "lowest_plasma_frequency_eV": 5.43, "highest_plasma_frequency_eV": 6.78, "resistivity_times_mean_free_path_along_best_axis_1e-16_ohm_m2": 6.73, "resistivity_times_mean_free_path_along_worst_axis_1e-16_ohm_m2": 12.5}, "ground_state": {"method": "r²SCAN", "program": "dft", "energy_above_hull_meV_per_atom": 69, "magnetic_order": "none"}, "notes_on_the_results": {"notes": ["The plasma frequency is 6.78 eV in the ab plane and 5.43 along c, with a root mean square of 6.36. On their own k-mesh, these sums have 0.63 states per eV and atom at the Fermi level.", "The resistivity times λ is 6.73 × 10⁻¹⁶ Ω m² in the ab plane and 12.5 along c, with a harmonic mean of 7.95."]}, "run_times": {"this_property": ["r²SCAN single point with band energies, 3 runs (4 atoms, 686 k-points): from 8 s (bands at 120 k-points) to 13 s (bands at 320 k-points) on 4 vCPUs (AMD EPYC), summing to 30 s.", "BoltzTraP2, band interpolation and Boltzmann transport, 2 runs (4 atoms, 5 bands): 11 s (120 irreducible k-points) and 11 s (294 irreducible k-points) on 4 vCPUs (Intel Xeon).", "Together these used 3.5 vCPU-minutes."]}}